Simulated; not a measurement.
{"formula": "TiPd4Cu5", "space_group": "P-1", "property": "orbital make-up of the electronic states", "method": {"name": "r²SCAN, with Löwdin's projections of the states", "program": "our DFT code", "known_error": "In our tests on 61 crystals, our DFT code and VASP agreed within 0.05 eV on a centre and 1 point on a share nine times in ten, but another choice of orbitals often changes a share by 10 to 60% of itself, and typically moves a centre by 0.1 eV, or by 0.3 for an early metal's d and 0.7 for a metal's p."}, "notes": ["Our DFT code projects the states on free atoms' orbitals, made orthogonal by Löwdin's method, and our own script averages over energy, so counts and shares are approximate.", "A shell's centre is the mean energy of the middle 80% of its filled states, over all its element's atoms, and its marks are the means around their 10% and 90% points. Its count includes its share of the bonds, so a formally empty shell has one too.", "Energies are from the Fermi level, and states are counted down to −12 eV, or −17 for Ti 3d. A shell may have gaps between its marks, so its centre is a mean and needn't be a level. Weight in a distant band can pull a mark far out, and the centre too.", "Densities of states are of both spins, and are converged to about 5%, except beside narrow peaks and in dips. Those at the Fermi level are averaged over about 0.1 eV, so beside a steep edge they take in its tail.", "The rest of the states lies in shells that aren't named, such as most elements' outer s, or in no orbital, as between the atoms. Most metals' empty p shells aren't projected on, so their neighbours' counts and shares take in part of that weight."], "values": {"filled_shells": {"Ti 3d": {"electrons_per_atom": 2.7, "centre_eV": -2.82, "lower_mark_eV": -5.2, "upper_mark_eV": -0.3}, "Pd 4d": {"electrons_per_atom": 9.4, "centre_eV": -3.36, "lower_mark_eV": -5.1, "upper_mark_eV": -1.3}, "Cu 3d": {"electrons_per_atom": 9.8, "centre_eV": -2.69, "lower_mark_eV": -4.3, "upper_mark_eV": -1.4}}, "states_at_the_fermi_level_per_eV_per_atom": 0.41, "mean_states_per_eV_per_atom_in_ranges_from_the_fermi_level": {"−1.5 to 0 eV": 0.83, "−0.3 to 0 eV": 0.4, "0 to 0.3 eV": 0.45, "0 to 1.5 eV": 0.57}, "shares_at_the_fermi_level_percent": {"Ti 3d": 30, "Pd 4d": 18, "Cu 3d": 16, "the rest": 37}, "states_at_the_fermi_level_per_eV_per_atom_of_its_element": {"Ti 3d": 1.22, "Pd 4d": 0.19, "Cu 3d": 0.13}}, "structure": {"cell": {"a": 4.48, "b": 5.295, "c": 6.069, "alpha": 76.39, "beta": 74.37, "gamma": 77.28}, "sites": [["Ti", "1a", 0, 0, 0], ["Pd", "2i", 0.1853, 0.2953, 0.6118], ["Pd", "2i", 0.3813, 0.103, 0.2043], ["Cu", "1c", 0, 0.5, 0], ["Cu", "2i", 0.2133, 0.7859, 0.6001], ["Cu", "2i", 0.4142, 0.594, 0.1917]], "relaxed_in": "r²SCAN", "starting_structure": "a calculated one from the Alexandria database"}, "ground_state": {"method": "r²SCAN", "program": "our DFT code", "energy_above_hull_meV_per_atom": 52, "magnetic_order": "none"}, "notes_on_the_results": {"notes": ["Within 1.5 eV of the Fermi level the density of states, per eV and atom and averaged over about 0.1 eV, is highest (1.97) at the lower end of that range. Within 1.5 eV of the Fermi level it is lowest (0.37) at −0.45 eV."]}, "run_times": {"this_property": ["Our DFT code, r²SCAN single point with density of states (10 atoms, 336 k-points, 2,496-point k-mesh for the density of states): 90 s on 16 vCPUs (AMD EPYC)."]}}